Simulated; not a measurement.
{"formula": "Ti3Ru2Rh", "space_group": "P4/mmm", "property": "plasma frequency and Fermi velocity", "method": {"name": "r²SCAN", "program": "The DFT code and BoltzTraP2 26.3.1", "known_error": "In our tests on 28 metals, its plasma frequencies missed the measured ones by 13% in the median and were mostly too high, most of all in the magnets Fe and FeSn, at 1.7 and 2.6 times the measured."}, "notes": ["BoltzTraP2 interpolated the bands from 528 irreducible k-points. The sums over the Fermi surface are at 300 K, without spin–orbit coupling. The plasma frequency is Drude's, unscreened. All electrons are taken to have one mean free path λ, which isn't calculated. Correlations that make electrons heavier are left out."], "values": {"plasma_frequency_eV": 4.07, "rms_fermi_velocity_1e5_m_per_s": 4.17, "resistivity_times_mean_free_path_1e-16_ohm_m2": 13.0, "lowest_plasma_frequency_eV": 3.38, "highest_plasma_frequency_eV": 4.38, "resistivity_times_mean_free_path_along_best_axis_1e-16_ohm_m2": 11.2, "resistivity_times_mean_free_path_along_worst_axis_1e-16_ohm_m2": 19.1}, "structure": {"cell": {"a": 3.082, "c": 9.161}, "sites": [["Ti", "1a", 0, 0, 0], ["Ti", "2g", 0, 0, 0.3304], ["Ru", "2h", 0.5, 0.5, 0.1678], ["Rh", "1d", 0.5, 0.5, 0.5]], "relaxed_in": "r²SCAN", "starting_structure": "a calculated one from the Alexandria database"}, "ground_state": {"method": "r²SCAN", "program": "dft", "energy_above_hull_meV_per_atom": 7, "magnetic_order": "none"}, "notes_on_the_results": {"notes": ["The plasma frequency is 4.38 eV in the ab plane and 3.38 along c, with a root mean square of 4.07. On their own k-mesh, these sums have 0.53 states per eV and atom at the Fermi level.", "The resistivity times λ is 11.2 × 10⁻¹⁶ Ω m² in the ab plane and 19.1 along c, with a harmonic mean of 13.0."]}, "run_times": {"this_property": ["r²SCAN single point with band energies, 4 runs (6 atoms, 486 k-points): from 11 s (bands at 98 k-points) to 22 s (bands at 320 k-points) on 4 vCPUs (AMD EPYC), summing to 69 s.", "r²SCAN single point with band energies (6 atoms, 486 k-points, bands at 528 k-points): 8 s on 16 vCPUs (AMD EPYC).", "BoltzTraP2, band interpolation and Boltzmann transport, 3 runs (6 atoms): from 4 s (5 bands, 98 irreducible k-points) to 6 s (7 bands, 528 irreducible k-points) on 4 vCPUs (AMD EPYC), summing to 15 s.", "Together these used 7.7 vCPU-minutes."]}}